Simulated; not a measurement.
{"formula": "NaUI4", "space_group": "C2/m", "property": "effective masses", "method": {"name": "r²SCAN+rVV10 without spin–orbit coupling or phonons, as the bare bands' conductivity masses, averaged over each edge's carriers at 300 K", "program": "The DFT code and BoltzTraP2 26.3.1", "known_error": "We have no test on magnets or on bands as narrow as its holes', whose masses depend strongly on the functional, and whose real carriers often hop as small polarons."}, "notes": ["The layers lie in the bc plane.", "A carrier's mass is the harmonic mean over directions.", "The distance to the next band is the least at one k-point, among the states within 0.1 eV of the edge.", "A density-of-states mass is that of one band with both spins which would hold as many carriers.", "The moments are held in their order, which a real crystal may have lost at 300 K. Another order, even of nearly the same energy, can halve or double a heavy mass.", "Values are capped at 50 mₑ. A heavier mass is only rough, and the interpolation's noise can make it far too light.", "In reality an actinide's 5f bands are much changed by spin–orbit coupling and by correlation, which are left out, so the figures for any edge that is made of them are only a rough guide.", "Coordinates of k are in the reciprocal axes of the conventional cell.", "The remaining notes are on the crystal's structure and ground state.", "A partly filled 5f shell has several states in r²SCAN, and a calculation can end in one that is up to 0.1 eV per atom above the lowest, with another gap and another ranking of the magnetic orders.", "The ground state's moments on uranium are the spins alone, without the orbital moments that spin–orbit coupling brings. The real moments on uranium, and their order, may be quite different, or they may vanish.", "r²SCAN puts the filled 5f levels of uranium too high and the empty ones too low, so the real gap may be much wider than r²SCAN's, as it was by 1.5 to 2 eV in our tests of three dioxides.", "With spin–orbit coupling a gap in r²SCAN+rVV10 is usually too narrow, so it needn't be nearer the real one than the gap without.", "r²SCAN+rVV10 can choose the wrong magnetic order, or give one to a crystal that really has none."], "caution": "Some of these results are doubtful; see the notes after them.", "values": {"electron_mass_mₑ": 0.92, "electron_masses_by_direction_mₑ": {"along b": 0.44, "at 7° from a": 1.1, "at 7° from the normal to the ab plane": 11}, "electron_mass_within_layers_mₑ": 0.82, "electron_density_of_states_mass_mₑ": 0.89, "effective_density_of_conduction_states_at_300_K_per_cm3": 2.1e+19, "conduction_bottom_at": "zone-boundary point k = (1, 0, 0)", "distance_to_the_next_conduction_band_of_its_spin_eV": 0.67, "distance_to_the_conduction_bottom_of_the_other_spin_eV": 0.62, "hole_mass_mₑ": 6.8, "hole_masses_by_direction_mₑ": {"along b": 2.4, "at 25° from the normal to the ab plane": "over 50", "along [10−1]": "over 50"}, "hole_mass_within_layers_mₑ": 4.6, "hole_density_of_states_mass_mₑ": 7.6, "effective_density_of_valence_states_at_300_K_per_cm3": 5.2e+20, "valence_top_at": "zone-boundary point k = (1, 0, −0.5)", "distance_to_the_next_valence_band_of_its_spin_eV": 0.0, "distance_to_the_valence_top_of_the_other_spin_eV": 1.94}, "structure": {"cell": {"a": 14.259, "b": 4.539, "c": 7.797, "beta": 100.22}, "sites": [["Na", "2a", 0, 0, 0], ["U", "2d", 0, 0.5, 0.5], ["I", "4i", 0.1302, 0, 0.3815], ["I", "4i", 0.3749, 0, 0.1331]], "relaxed_in": "r²SCAN+rVV10", "starting_structure": "a calculated one from the Alexandria database"}, "ground_state": {"method": "r²SCAN+rVV10", "program": "dft", "energy_above_hull_meV_per_atom": 49, "magnetic_order": "ferromagnetic", "kind_of_order_is_decided_in_this_method": false}, "notes_on_the_results": {"notes": ["Holes, whose edge lies at the zone-boundary point k = (1, 0, −0.5): 2.36 mₑ along b, 110 at 25° from the normal to the ab plane and 180 along [10−1], with a harmonic mean of 6.84. Within the layers the mass runs from 2.36 mₑ along b to 130 along c, with a harmonic mean of 4.63, or 4.50 with the heavier counted as 50. Their density-of-states mass, that of one band with both spins which would hold as many carriers as all their valleys do, is 7.57 mₑ. At the edge's own wavevector, the next band of its spin lies 0.12 eV lower. Among the states within 0.1 eV of the edge, that vertical distance falls to zero. The other spin's edge lies about 1.94 eV lower.", "The gap of these bands, 0.75 eV, is well under HSE06's, 1.84, so their edges may be other states than the real ones, or have other shapes.", "The remaining notes are on the crystal's structure and ground state.", "The magnetic order is undecided, since the states that were compared may fill their orbitals differently.", "The gap depends on the magnetic order: on the k-points of the final runs in r²SCAN+rVV10, an order with opposed spins at +5.6 meV per U has a gap about 0.4 eV wider than the given order's."]}, "run_times": {"this_property": ["r²SCAN+rVV10 single point with band energies, 6 runs (6 atoms, 160 k-points, spin-polarised): from 2.8 min (bands at 1 k-point) to 4.9 min (bands at 320 k-points) on 16 vCPUs (Intel Xeon), summing to 24 min.", "BoltzTraP2, band interpolation and Boltzmann transport (6 atoms, 4 bands, 576 irreducible k-points): 5 s on 4 vCPUs (AMD EPYC).", "Together these used 6.4 vCPU-hours."]}}